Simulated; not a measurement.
{"formula": "Mg3Al2Se6", "space_group": "R3", "property": "relaxed structure and formation energy", "method": {"name": "r²SCAN+rVV10", "program": "dft", "known_error": "On compounds with a large volume per atom in our tests, it missed measured formation enthalpies by 0.06 eV per atom and volumes by 1.7% on average. Its competing phases and elements may have used any of our builds. Put on one zero, their energies agreed within 0.13 meV per atom in nine of ten, but about one magnetic run in fifty ended in another state."}, "notes": ["A learned potential took the relaxation's first steps, and DFT finished it. No distortion of lower symmetry was looked for, except any that an order of spins or orbitals brings, so the crystal may be unstable against one.", "The hull is built from a list of measured and predicted phases of these elements, in the same method. Most of those were relaxed by a learned potential and then loosely by DFT, which in a few left the potential's cell as it was.", "A label such as Al1 counts that element's sites, in the structure's order.", "The formation energy is relative to hcp Mg, fcc Al and trigonal Se.", "Our list of phases has no other structure of this formula, so none was compared.", "The gap in r²SCAN+rVV10 is typically 20 to 30% too narrow, by our tests."], "values": {"formation_energy_eV_per_atom": -1.22, "energy_above_hull_meV_per_atom": 49, "cohesive_energy_eV_per_atom": 3.87, "band_gap_eV": 2.74, "gap_is_direct": false, "least_direct_gap_eV": 2.77, "density_g_per_cm3": 3.48, "volume_Å3_per_atom": 26.05, "magnetic_order": "none", "dimensions_of_bonding": 3, "is_polar": true, "nearest_neighbours_Å": {"Al–Se": 2.4, "Mg–Se": 2.46}, "neighbours": {"Mg": "4 Se (1 at 2.46, 1 at 2.57 and 2 at 2.59 Å) [MgSe₄ tetrahedron, angles 105 to 118°]", "Al1 and Al2": "4 Se at 2.40 to 2.42 Å [AlSe₄ tetrahedron]", "Se1 and Se2": "1 Al at 2.40 to 2.42 Å and 3 Mg at 2.57 to 2.59 Å", "Se3": "3 Mg at 2.46 Å", "Se4": "2 Al at 2.41 Å and 1 Mg at 2.59 Å"}, "shortest_distances_of_other_pairs_Å": {"Mg–Mg": 3.83, "Mg–Al": 3.98}, "lowest_mixture_of_other_formulas": [{"formula": "MgAl2Se4", "space_group": "I-4", "share_of_atoms": 0.636, "formation_energy_eV_per_atom": -1.151, "structure_is_by_analogy": true}, {"formula": "MgSe", "space_group": "Fm-3m", "share_of_atoms": 0.364, "formation_energy_eV_per_atom": -1.473, "structure_is_from": "the Materials Project"}], "energy_above_that_mixture_meV_per_atom": 49}, "structure": {"cell": {"a": 7.109, "c": 19.646}, "sites": [["Mg", "9b", 0.0048, 0.3133, 0], ["Al", "3a", 0, 0, 0.1686], ["Al", "3a", 0, 0, 0.5046], ["Se", "3a", 0, 0, 0.2907], ["Se", "3a", 0, 0, 0.6276], ["Se", "3a", 0, 0, 0.9449], ["Se", "9b", 0.0251, 0.3348, 0.1315]], "relaxed_in": "r²SCAN+rVV10", "before_relaxation": {"source": "a calculated one, made by putting other elements into a structure from the Materials Project or the Crystallography Open Database and relaxing it with the learned potential PET-OMat", "space_group": "R3", "cell": {"a": 7.204, "c": 19.886}, "sites": [["Mg", "9b", 0.0062, 0.3137, 0], ["Al", "3a", 0, 0, 0.1682], ["Al", "3a", 0, 0, 0.5047], ["Se", "3a", 0, 0, 0.2902], ["Se", "3a", 0, 0, 0.6276], ["Se", "3a", 0, 0, 0.9457], ["Se", "9b", 0.0261, 0.3352, 0.1316]]}}, "notes_on_the_results": {"notes": ["Through its 4 Se, Mg shares corners with 6 Mg (Mg–Se–Mg 102 to 112°) and 4 Al. Through its 4 Se, each Al shares corners with 6 Mg and 3 Al (Al–Se–Al 117°).", "No moments survive from a start with parallel spins.", "The band gap is indirect, from a point near k = (0.23, −0.11, 0.02) to Γ. At their nearest, the two edges' k-points lie 0.21 Å⁻¹ apart. The least direct gap lies at Γ. Here k is in the reciprocal axes of the conventional cell."]}, "run_times": {"relaxation_and_ground_state": ["The learned potential PET-MAD, first guess at the structure, which DFT may not use (11 atoms): 13 s on 4 vCPUs (AMD EPYC).", "r²SCAN+rVV10 single point, 2 runs (11 atoms): 13 s (162 k-points) and 25 s (50 k-points, spin-polarised) on 4 vCPUs.", "r²SCAN+rVV10 relaxation (11 atoms, 50 k-points, 6 steps): 16 s on 4 vCPUs (AMD EPYC).", "r²SCAN+rVV10 single point with band energies, 3 runs (11 atoms, 50 k-points): from 17 s (bands at 15 k-points) to 23 s (bands at 32 k-points) on 4 vCPUs (Intel Xeon), summing to 62 s.", "Together these used 8.6 vCPU-minutes."]}}